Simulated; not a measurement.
{"title": "Diffusion of Ir through HfN, by N vacancies", "series": ["Guests in HfN, on the N site", "Ir in conducting nitrides, on a non-metal's site"], "method": "Plane-wave PAW DFT in our DFT code, in a neutral periodic cell of the ideal crystal, of fixed size, at 0 K, with no zero-point energy or spin–orbit coupling. The learned potential PET-OMat-S 1.0 proposed starting structures, and gives none of the values. r²SCAN relaxed them with quicker settings: a 2×2×2 k-mesh, a smearing of 0.2 eV, coarser grids, larger cores for a host's late metals, and plane waves that fade out around 390 eV. r²SCAN's energies are single points at those structures, on a 6×6×6 mesh (interpolated from a coarser one) with that cutoff at 570 eV and a search for lower electronic and magnetic states, and are extrapolated from a smearing of 0.1 eV to none. PBEsol, RPBE and optB86b-vdW gave single points on the coarse mesh, with spin only where r²SCAN has moments and with those structures stretched to each one's own lattice, and take r²SCAN's correction for the mesh.", "search": "The potential found 5 forms and tried 47 paths between them. r²SCAN then made 6 relaxations, screened the saddles that could matter by single points, and made 4 climbing-image elastic bands, from bent starts. No saddle's vibrations were calculated. The search allows one vacancy, within 5.8 Å of the guest, and at most one host atom on a wrong site, so it leaves out clusters of vacancies. This is diffusion through the perfect lattice, while in a real film grain boundaries are often much faster.", "definitions": "The migration barrier is the highest saddle of the lowest path found on which the guest can travel without end, over the defect's lowest form. The pair has to travel as a whole, so the vacancy must also get round the guest, or leave it and come back. A binding energy is positive where the two attract. The activation energies are the highest saddle over the lone guest on its site, with and without the cost of making the vacancy, and hold at low temperature while few guests are paired. But where a vacancy costs less than the binding energy, most guests on these sites are paired in equilibrium, so the one with equilibrium vacancies counts from the pair, and equals the migration barrier. Clusters aren't allowed for. A guest that prefers another sort of site has to pay that difference too. A removed host atom goes to a reservoir at either of two limits. Each is where the host meets that pure element (hexagonal close-packed Hf; N₂ gas) or, if that comes first, where the other element's vacancies cost nothing. Each method has its own limits, which are named as in r²SCAN. These are outer bounds, which ignore antisites, the host's other compounds and any that the guest would form. A relaxation volume is by how much the defect would swell a free crystal, and directions are on the conventional cell's three axes.", "known_errors": "Against measurements, the main method's activation energies with equilibrium vacancies, taken at a pure element's chemical potential or midway between the two and not at these records' narrower limits, were 51% off on average (2.25 eV, and at worst 101% too high, for Mo in MoSi₂) for 10 cases in TiC, ZrC, NbC, NiAl, MoSi₂, TiSi₂, CoSi₂ and TiN, and 9 were too high. That misses our mark for the values. The other functionals erred alike. The cell's size and the search's limits explain a part. The rest, which wasn't tested, is probably that real samples are off stoichiometry, and diffuse by clusters of defects or along boundaries. So diffusion in a real film may be many decades faster. The barrier wasn't checked apart from the other terms. In tests, a final mesh 1.6 times as dense moved 9 barriers by 0.01 eV on average (0.4% of their size, and 0.03 eV at most), and 21 vacancies' formation energies by 0.03 eV on average (1.4% of their size, and 0.13 eV at most). Cells of twice the size moved 14 barriers by 0.09 eV on average (3.0% of their size, and 0.39 eV at most), and 12 vacancies' formation energies by 0.07 eV on average (2.3% of their size, and 0.29 eV at most). VASP in our DFT code's place moved 7 barriers by 0.01 eV on average (0.3% of their size, and 0.02 eV at most), and 4 vacancies' formation energies by 0.01 eV on average (0.3% of their size, and 0.02 eV at most). The search can miss a lower path or form. Of 53 routes that a test searched again, twice as hard and with other potentials, 4 ended with a saddle or a resting form over 0.1 eV lower, and 2 with one that much higher, by up to 23% of the barrier. Binding energies are less sure in proportion. The denser mesh moved 7 of them by 0.03 eV on average (9% of their size, and 0.06 eV at most), and the larger cells moved 10 by 0.04 eV (10%, and 0.14 eV at most).", "host": {"name": "HfN", "structure": "rock salt", "space_group": "Fm-3m (225)", "r²SCAN lattice constants, Å": [4.526, 4.526, 4.526], "r²SCAN bulk modulus, GPa": 282, "supercell": "128 sites, at least 12.8 Å from their images", "formation energy, eV per atom": {"r²SCAN": -1.88, "PBEsol": -1.88, "RPBE": -1.46, "optB86b-vdW": -1.88}, "r²SCAN mean Bader charges, e": {"Hf": 2.02, "N": -2.02}, "r²SCAN chemical potentials, in eV from the pure elements'": {"Hf-rich (where N vacancies cost nothing)": {"Hf": -0.43, "N": -3.33}, "N-rich (where Hf vacancies cost nothing)": {"Hf": -1.31, "N": -2.44}}}, "values": {"migration barrier, eV": {"r²SCAN": 3.23, "PBEsol": 3.43, "RPBE": 2.95, "optB86b-vdW": 3.31}, "vacancy's formation energy, eV": {"against pure N": {"r²SCAN": 3.33, "PBEsol": 3.4, "RPBE": 2.54, "optB86b-vdW": 3.44}, "Hf-rich (where N vacancies cost nothing)": {"r²SCAN": 0.0, "PBEsol": 0.0, "RPBE": 0.0, "optB86b-vdW": 0.0}, "N-rich (where Hf vacancies cost nothing)": {"r²SCAN": 0.88, "PBEsol": 1.9, "RPBE": 0.77, "optB86b-vdW": 1.66}}, "activation energy with equilibrium vacancies, eV": {"Hf-rich (where N vacancies cost nothing)": {"r²SCAN": 3.23, "PBEsol": 3.43, "RPBE": 2.95, "optB86b-vdW": 3.31}, "N-rich (where Hf vacancies cost nothing)": {"r²SCAN": 4.1, "PBEsol": 5.28, "RPBE": 3.69, "optB86b-vdW": 4.94}}, "binding energy of the lowest pair, eV": {"r²SCAN": 0.02, "PBEsol": 0.05, "RPBE": 0.02, "optB86b-vdW": 0.03}, "activation energy at a fixed concentration of vacancies, eV": {"r²SCAN": 3.21, "PBEsol": 3.38, "RPBE": 2.93, "optB86b-vdW": 3.28}, "r²SCAN binding energy of a pair 5.54 Å apart, eV": 0.01, "the path's highest hop that moves the guest": {"in which": "the guest moves 2.99 Å", "its top over the lowest pair, eV": {"r²SCAN": 2.84, "PBEsol": 2.84, "RPBE": 2.69, "optB86b-vdW": 2.84}}, "directions": "That barrier is for travel in all three dimensions.", "agreement": "r²SCAN, PBEsol, RPBE and optB86b-vdW put the migration barrier from 2.95 to 3.43 eV, a spread of 15% of r²SCAN's value."}, "rates": {"about": "Each is log₁₀ of a rate in s⁻¹, as ν exp(−E/kT) with that functional's energy. ν is 18 THz, the frequency in a sine-shaped well of the limiting hop's r²SCAN height, length and mass. That leaves out the entropy and the number of equivalent hops, which can add two or more decades, and an error of 0.1 eV is 0.75 decades at 400 °C.", "one pair's passages over the highest saddle": {"100 °C": {"r²SCAN": -30.4, "PBEsol": -33.0, "RPBE": -26.5, "optB86b-vdW": -31.5}, "400 °C": {"r²SCAN": -10.9, "PBEsol": -12.4, "RPBE": -8.8, "optB86b-vdW": -11.6}, "800 °C": {"r²SCAN": -1.9, "PBEsol": -2.8, "RPBE": -0.6, "optB86b-vdW": -2.3}}}, "the lowest form, in r²SCAN": {"form": "The guest is on a site of N, 0.11 Å from its centre. Empty site: N (3.1 Å from the guest).", "guest's nearest atoms' distances, Å": {"Hf": [2.43, 2.43, 2.45, 2.45, 2.49, 2.49]}, "guest's Bader charge, e": -2.23, "guest's Bader volume, Å³": 21.9, "guest's moment, μB": 0.0, "relaxation volume, Å³": 17.7, "atoms around the guest (x y z from it, Å)": "Hf 0.00 -0.12 2.43; Hf 0.00 2.43 -0.12; Hf -2.44 -0.08 -0.08; Hf 2.44 -0.08 -0.08; Hf 0.00 -2.48 -0.09; Hf 0.00 -0.09 -2.48; N -2.32 -0.10 2.23; N -2.32 2.24 -0.10; N 2.33 -0.09 2.23; N 2.33 2.23 -0.10; N 0.00 -2.38 2.24; N 0.00 2.24 -2.38; N 2.30 -2.37 -0.08; N 2.30 -0.08 -2.37; N -2.31 -2.37 -0.07; N -2.31 -0.07 -2.37; N 0.00 -2.37 -2.37"}, "the highest saddle, in r²SCAN": {"on a hop in which": "an atom of N moves 1.85 Å", "that atom's nearest atoms' distances, Å": {"Hf": [1.95, 1.97, 2.04, 2.52]}, "guest's nearest atoms' distances, Å": {"Hf": [2.43, 2.43, 2.44, 2.47, 2.48, 2.51]}, "guest's Bader charge, e": -2.25, "guest's Bader volume, Å³": 22.3, "guest's moment, μB": 0.0, "relaxation volume, Å³": 25.0, "atoms around the guest (x y z from it, Å)": "Hf 0.07 2.42 -0.14; Hf 0.26 -0.24 2.41; Hf -2.43 -0.06 -0.16; Hf 0.07 -2.47 -0.10; Hf 2.48 -0.05 -0.10; Hf 0.08 -0.06 -2.51; N -0.73 1.43 2.75; N -2.26 2.27 -0.14; N -2.24 -2.38 -0.12; N 2.39 2.26 -0.12; N -2.25 -0.04 -2.41; N 0.07 2.27 -2.38; N 0.11 -2.46 2.20; N 2.44 -0.09 2.22; N 2.37 -2.35 -0.10; N 0.07 -2.34 -2.39; N 2.37 -0.06 -2.39"}, "path": {"about": "Energies here are r²SCAN's with the quicker settings, over form A, which is the lowest with the final ones. These hops can be repeated without end, and each round advances the guest by 1.6 Å along [1 -1 0] on average.", "forms": {"A": {"energy, eV": 0.0, "form": "The guest is on a site of N, 0.11 Å from its centre. Empty site: N (3.1 Å from the guest)."}, "B": {"energy, eV": 2.85, "form": "The guest is on a site of N, 0.18 Å from its centre. Empty or shared sites: N (3.0 Å from the guest), N (3.0 Å from the guest). An atom of N (3.3 Å from the guest) lies off the sites, 1.95 Å from an atom of Hf."}}, "hops": [{"from": "A", "to": "B", "in which": "an atom of N moves 1.85 Å", "top, eV": 3.25}, {"from": "B", "to": "A", "in which": "an atom of N moves 1.85 Å", "top, eV": 3.25}, {"from": "A", "to": "A", "in which": "the guest moves 2.99 Å", "top, eV": 2.84}]}, "run_times": ["r²SCAN relaxation of the perfect supercell, in our DFT code (128 atoms): 129 s on 16 vCPUs (AMD EPYC).", "r²SCAN single points at the full cutoff, on the fine mesh with a search for lower electronic states, and on the coarse mesh, in our DFT code, 8 runs (127 to 128 atoms): 53 to 61 s each on one H100.", "single points in PBEsol, RPBE, optB86b-vdW, in our DFT code, 2 runs (127 to 128 atoms): 234 to 553 s each on 8 vCPUs (AMD EPYC, Intel Xeon).", "relaxations of a reference crystal or molecule in each functional, in our DFT code, 8 runs (1 to 2 atoms): 7 to 40 s each on 8 vCPUs (AMD EPYC, Intel Xeon).", "a search for forms and paths with the learned potential PET-OMat-S 1.0, which only proposes structures (127 atoms): 624 s on 8 vCPUs (Intel Xeon).", "a stretch of the search for the lowest path, which is many r²SCAN relaxations and elastic bands, in our DFT code (127 atoms): 158 s on one H100.", "single points in PBEsol, RPBE, optB86b-vdW, in our DFT code, 2 runs (127 to 128 atoms): 13 to 40 s each on one H100.", "a search for single sites' forms with the learned potential PET-OMat-S 1.0, which only proposes structures, 2 runs (127 to 128 atoms): 121 to 258 s each on 4 vCPUs (AMD EPYC, Intel Xeon).", "r²SCAN relaxations of one site, in our DFT code, 2 runs (127 to 128 atoms): 124 to 429 s each on 8 vCPUs (AMD EPYC, AMD EPYC 9755)."]}